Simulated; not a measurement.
{"formula": "CaGe2VO6", "space_group": "C2/c", "property": "altermagnetism and spin splitting", "method": {"name": "r²SCAN+U (U = 1 eV on V)", "program": "dft", "known_error": "Its classing of a given order agreed with a second analysis for all 137 antiferromagnets in our tests, so it is as sure as the calculated order and structure."}, "notes": ["The remaining notes are on the crystal's structure and ground state.", "In our tests on oxides, the gap in r²SCAN with a U missed measured ones by 0.5 eV on average, and was about as often too wide as too narrow.", "r²SCAN+U can choose the wrong magnetic order, or give one to a crystal that really has none."], "values": {"is_altermagnet": false, "largest_spin_moment_within_a_sphere_μB": 2.22}, "structure": {"cell": {"a": 10.275, "b": 9.012, "c": 5.418, "beta": 104.23}, "sites": [["Ca", "4e", 0, 0.1965, 0.25], ["Ge", "8f", 0.2126, 0.0991, 0.7729], ["V", "4e", 0, 0.5854, 0.25], ["O", "8f", 0.1137, 0.4057, 0.1389], ["O", "8f", 0.134, 0.2604, 0.6514], ["O", "8f", 0.1415, 0.0333, 0.0239]], "relaxed_in": "r²SCAN+U (U = 1 eV on V)", "starting_structure": "a calculated one from the Materials Project"}, "ground_state": {"method": "r²SCAN+U", "program": "dft", "energy_above_hull_meV_per_atom": 62, "magnetic_order": "antiferromagnetic"}, "notes_on_the_results": {"notes": ["In the calculated order, spins are opposed in all of the V–V pairs at 3.12 Å. The real crystal's pattern can be another.", "It isn't an altermagnet, since an inversion takes one spin's atoms to the other's, which makes the two spins' bands the same at every k-point. None of the orders that were searched is one.", "The remaining notes are on the crystal's structure and ground state.", "The crystal's relaxation began in space group P2_1/c with 40 atoms in the primitive cell, and ended within 0.03 Å of the higher symmetry of space group C2/c."]}}